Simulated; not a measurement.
{"film": "hydrogenated amorphous silicon nitride (SiN:H) with 20% H", "guest": "Sb", "method": "Plane-wave PAW DFT in our DFT code, at Γ, in fixed periodic cells with one added atom of the guest. Many starts were proposed by a learned potential, and r²SCAN found every structure here, with a cutoff of 330 eV, coarse grids and a held total spin. Energies are single points at those structures, with a free spin and the program's search for lower electronic states, in r²SCAN, r²SCAN+rVV10 and PBEsol at 570 eV, and in HSE06 and DD-PBE0 at 510 eV. (The cutoffs are smooth, and the program's warnings quote their upper ends, 10% higher.) Another method may prefer another site, spin or path than r²SCAN's. DD-PBE0 is PBE0 with 1/ε∞ of exact exchange, here 0.28. A full shell with a wide gap was tested for a magnetic state only in r²SCAN. There is no spin–orbit coupling, and no thermal or zero-point term. A cell's highest filled and lowest empty Kohn–Sham levels are given where they lie at the guest, shifted for its images, which can put them outside the gap.", "cells": "The film is modelled by 5 periodic cells, with no surface, which were chosen from 12 for a low energy and a wide gap. Each was built from chosen groups, with no dangling bond, by Wooten, Winer and Weaire's bond switching on our own rough springs, at a chosen 2.5 g/cm³, so its chemistry is assumed, and a deposited film has more defects. The learned potential PET-MAD-S 1.6 then relaxed each, with or without a brief anneal, and kept whichever of 40 or more local disturbances lowered it, and r²SCAN+rVV10 relaxed it to zero stress. This record uses 4 of them. Once relaxed, the fourth has one twofold N.", "check_against_measurements": "We found no measured energy of solution or charge level to check these against. Ten ions' bonds in silica, two silicate glasses and As₂Se₃ were a mean of 3.7% from those in X-ray absorption, and mostly too long, which missed our mark of 3%. The measured ions have compensating charges nearby, which these lack, and six are in a glass of another composition.", "known_errors": "Cells scatter by a median 0.14 eV, and in 10 trials another seed's first search moved the stablest energy by a mean of 0.15 eV (each about 6% of a typical one), and at worst by 0.65 eV. In cells four times as large, 9 energies at charge +1 moved by a mean of 0.02 eV (about 1%), 16 at +2 by 0.10 eV (2%), and 10 at higher charges by 0.25 eV (5%), and at worst by 0.53 eV. About a tenth of charged sites have a potential that is centred away from the guest, and can be further off. VASP's r²SCAN, at the same structures, differed from 21 energies of solution by a mean of 0.04 eV (1.5%). A search twice as hard found a site over 0.1 eV lower for 16 of 81 charges, and ended that much higher for 3. Real films have rarer and deeper sites, and other defects, than a few small cells do, and their density may differ.", "film_alone": {"atoms_in_a_cell": {"Si": 44, "N": 62, "H": 26}, "density_g_per_cm3": 2.55, "r²SCAN_permittivity_at_Γ_as_a_median_of_three_cells": {"static": 6.71, "optical": 3.53}, "gap_at_Γ_eV": {"r²SCAN": 4.3, "r²SCAN+rVV10": 4.19, "PBEsol": 3.71, "HSE06": 5.17, "DD-PBE0": 6.19}, "flaws_summed_over_these_cells": {"N with 4 bonds": 1, "N with 2 bonds": 1}}, "definitions": "An energy of solution is that of moving one atom from its own crystal (rhombohedral Sb, relaxed in each semilocal method on a dense mesh), or from the vacuum, to the lowest site found in a cell. Any electrons go to or from the middle of that method's gap. A real contact sets another Fermi level, and each eV higher adds the charge × 1 eV, so a negative energy needn't mean that the metal dissolves. A charge is the whole cell's, and needn't be the guest's oxidation state. Its images are corrected by Kumagai and Oba's scheme. Charges from −1 to +4 were tried. A learned potential relaxed over 100 starts in a cell, in its voids and its bonds, and at each charge r²SCAN relaxed the lowest few and some others. In cell 4 r²SCAN also started from low sites found there for Tl. The guest replaces no atom, so a slow reaction with the film could end lower. A charge has values only if r²SCAN leaves no loose electron, hole or spin in the film in at least half of the cells, though the film's own bonds may take up or give a pair of electrons. A level under 0 or over the gap lies in a band. Two of the film's atoms count as bonded up to 0.33 Å over their covalent radii's sum, unless both are Si, Ge, B or P and they share two or more N, O or C neighbours. A bond is listed as broken or made only if their distance also changes by over 0.5 Å, and a metal's contacts with metals, Si or Ge aren't listed.", "stablest_charge_at_mid-gap": {"r²SCAN": "−1", "r²SCAN+rVV10": "−1", "PBEsol": "−1", "HSE06": "0", "DD-PBE0": "0"}, "its_mean_energy_of_solution_eV": {"from_its_crystal": {"r²SCAN": 1.72, "r²SCAN+rVV10": 1.55, "PBEsol": 1.69}, "from_the_free_atom": {"r²SCAN": -0.82, "r²SCAN+rVV10": -1.24, "PBEsol": -1.41, "HSE06": -0.49, "DD-PBE0": -0.5}}, "references'_moments_μB": {"the_free_atom": 3.0}, "mean_charge_levels_over_the_valence_edge_eV": {"r²SCAN": {"+3/+2": 0.37, "+2/+1": 0.67, "+1/0": 1.44, "0/−1": 2.04}, "r²SCAN+rVV10": {"+3/+2": 0.38, "+2/+1": 0.66, "+1/0": 1.45, "0/−1": 2.02}, "PBEsol": {"+3/+2": 0.45, "+2/+1": 0.46, "+1/0": 1.52, "0/−1": 1.63}, "HSE06": {"+3/+2": 1.03, "+2/+1": 1.34, "+1/0": 2.12, "0/−1": 2.63}, "DD-PBE0": {"+3/+2": 1.53, "+2/+1": 1.9, "+1/0": 2.65, "0/−1": 3.18}}, "methods_agree_on": {"the_stablest_charge": false, "the_sign_from_its_crystal": true, "the_sign_from_the_free_atom": true}, "by_charge": {"−1": {"mean_from_its_crystal_eV": {"r²SCAN": 1.72, "r²SCAN+rVV10": 1.55, "PBEsol": 1.69}, "mean_from_the_free_atom_eV": {"r²SCAN": -0.82, "r²SCAN+rVV10": -1.24, "PBEsol": -1.41, "HSE06": -0.44, "DD-PBE0": -0.42}, "r²SCAN_lowest_sites": {"cell 1": {"from_its_crystal_eV": 1.82, "charge_correction_in_that_eV": 0.3, "film's_bonds_changed": {"broken": {"Si–H": 1}}, "neighbours_Å": "H 1.72, Si 2.51", "guest's_Bader_charge_e": -0.13, "cell's_moment_μB": 0, "highest_filled_level": {"over_the_film's_valence_edge_eV": 2.22, "share_on_the_guest": 0.44}, "atoms_within_3.6_Å_of_the_guest_xyz": "H 0.33 1.42 0.91; H -1.03 1.92 -1.13; Si 2.29 -1.02 0.18; H -1.94 0.76 1.61; H -0.92 -2.69 -0.44; H 2.23 1.61 -0.91; H -0.26 -1.86 2.24; H 1.99 -0.26 2.36; N -0.08 -3.12 -0.81; N -1.94 2.37 -1.03; N 1.93 -2.49 1.10; H -3.43 -0.03 -0.34; H 2.06 0.96 -2.59; N 2.75 -1.46 -1.49; N -2.69 1.45 1.65; H -2.75 -2.04 -0.61; H 0.24 0.04 -3.51; H -0.88 0.64 3.39"}, "cell 2": {"from_its_crystal_eV": 0.93, "charge_correction_in_that_eV": 0.31, "film's_bonds_changed": {"broken": {"Si–H": 1, "Si–N": 1}, "made": {"N–H": 1}}, "neighbours_Å": "Si 2.46, Si 2.48", "guest's_Bader_charge_e": -0.5, "cell's_moment_μB": 0, "highest_filled_level": {"over_the_film's_valence_edge_eV": 2.21, "share_on_the_guest": 0.48}, "atoms_within_3.6_Å_of_the_guest_xyz": "H 2.40 0.17 0.04; Si -0.48 -2.19 -1.00; Si -0.61 1.22 -2.07; H 0.60 -0.27 2.48; H 0.92 2.45 1.18; H -1.56 2.10 1.30; H -2.72 -1.75 -0.68; H -0.44 -3.18 1.08; N -2.19 -2.22 -1.40; N -0.06 -3.43 0.17; N 3.41 0.37 0.25; N 0.56 2.57 -2.33; N 0.33 -2.49 -2.50; N 0.92 -0.35 3.45"}, "cell 3": {"from_its_crystal_eV": 2.26, "charge_correction_in_that_eV": 0.28, "film's_bonds_changed": {"broken": {"Si–H": 1}}, "neighbours_Å": "H 1.71, Si 2.47", "guest's_Bader_charge_e": -0.18, "cell's_moment_μB": 0, "highest_filled_level": {"over_the_film's_valence_edge_eV": 2.38, "share_on_the_guest": 0.46}, "atoms_within_3.6_Å_of_the_guest_xyz": "H 1.54 0.61 -0.39; Si 1.09 -2.21 -0.15; H 0.23 2.02 -1.48; H 1.81 1.15 1.47; H -2.59 -0.39 -1.02; H -1.80 2.43 -0.06; H -1.25 -0.88 -2.63; H -2.08 0.94 2.15; N 0.58 2.96 -1.28; N -2.36 -1.71 1.54; N 0.18 -3.19 1.05; H -0.52 1.82 2.85; Si -0.90 -2.46 2.22; N 2.06 1.92 2.09; N 2.84 -2.11 0.13"}, "cell 4": {"charge_correction_in_that_eV": 0.23, "film's_bonds_changed": {"broken": {"Si–H": 1, "Si–N": 1}}, "neighbours_Å": "H 1.71, Si 2.48, Si 2.55", "guest's_Bader_charge_e": 0.15, "cell's_moment_μB": 0, "atoms_within_3.6_Å_of_the_guest_xyz": "H 0.76 0.15 1.52; H -1.21 -1.24 -1.76; Si 0.65 2.37 -0.32; H -0.57 -0.93 2.26; Si 1.70 -1.88 -0.28; H -0.31 -2.82 0.33; N 0.63 -2.82 0.71; H 1.86 2.69 0.49; N -2.31 1.35 2.01; N -0.81 -0.73 3.21; N -1.35 -1.56 -2.72; N -0.63 3.35 0.38; N 1.13 2.63 -1.99; N -2.10 2.13 -1.86; N -0.14 0.72 -3.45"}}}, "0": {"mean_from_its_crystal_eV": {"r²SCAN": 1.82, "r²SCAN+rVV10": 1.62, "PBEsol": 1.92}, "mean_from_the_free_atom_eV": {"r²SCAN": -0.72, "r²SCAN+rVV10": -1.17, "PBEsol": -1.18, "HSE06": -0.49, "DD-PBE0": -0.5}, "r²SCAN_lowest_sites": {"cell 1": {"from_its_crystal_eV": 1.95, "film's_bonds_changed": {"broken": {"Si–H": 1}}, "neighbours_Å": "H 1.71, Si 2.52", "guest's_Bader_charge_e": 0.31, "cell's_moment_μB": 1.0, "guest's_Hirshfeld_moment_μB": 0.69, "highest_filled_level": {"over_the_film's_valence_edge_eV": 0.5, "share_on_the_guest": 0.48}, "lowest_empty_level": {"over_the_film's_valence_edge_eV": 2.0, "share_on_the_guest": 0.49}, "atoms_within_3.6_Å_of_the_guest_xyz": "H -0.26 -0.12 -1.69; Si 2.18 -1.25 -0.15; H -1.18 1.87 -1.53; H -2.09 0.71 1.59; H 1.97 1.45 -1.21; H 1.82 -0.47 2.05; H -0.49 -2.10 1.93; N 1.72 -2.66 0.79; N -2.13 2.14 -1.33; H -1.18 -3.05 -0.72; N -2.90 1.29 1.37; N -0.28 -3.27 -1.11; N 2.68 1.93 1.23; H 1.86 0.76 -2.90; N 2.56 -1.64 -1.81"}, "cell 2": {"from_its_crystal_eV": 1.26, "film's_bonds_changed": {"broken": {"Si–H": 1, "Si–N": 1}, "made": {"N–H": 1}}, "neighbours_Å": "Si 2.51, Si 2.54", "guest's_Bader_charge_e": -0.15, "cell's_moment_μB": 1.0, "guest's_Hirshfeld_moment_μB": 0.69, "highest_filled_level": {"over_the_film's_valence_edge_eV": 0.37, "share_on_the_guest": 0.48}, "lowest_empty_level": {"over_the_film's_valence_edge_eV": 1.81, "share_on_the_guest": 0.52}, "atoms_within_3.6_Å_of_the_guest_xyz": "Si -0.38 -2.26 -1.03; Si -0.49 1.25 -2.15; H 0.75 -0.29 2.47; H 2.68 0.01 -0.22; H 1.05 2.44 1.15; H -1.64 2.13 1.48; H -2.61 -1.92 -0.57; H -0.21 -3.16 1.08; N -2.08 -2.24 -1.38; N 0.11 -3.43 0.16; N -3.34 1.02 -0.11; N 0.70 2.55 -2.35; N -1.82 2.91 0.87; N -1.72 2.43 -1.93; N 3.53 0.35 0.23; N 0.43 -2.46 -2.54"}, "cell 3": {"from_its_crystal_eV": 2.07, "film's_bonds_changed": {"broken": {"Si–H": 1}}, "neighbours_Å": "H 1.72, Si 2.53", "guest's_Bader_charge_e": 0.3, "cell's_moment_μB": 1.0, "guest's_Hirshfeld_moment_μB": 0.7, "highest_filled_level": {"over_the_film's_valence_edge_eV": 0.89, "share_on_the_guest": 0.51}, "lowest_empty_level": {"over_the_film's_valence_edge_eV": 2.42, "share_on_the_guest": 0.51}, "atoms_within_3.6_Å_of_the_guest_xyz": "H 0.35 0.19 1.67; H 0.39 2.13 -1.17; Si 1.26 -2.19 0.16; H -1.08 -0.97 -2.23; H -2.90 1.01 -0.60; H 2.30 1.08 1.87; H -1.87 0.99 2.45; N 0.73 3.06 -0.91; N -2.19 -1.64 1.88; N -3.28 0.11 -0.85; N 0.35 -3.09 1.41; H -1.73 2.89 0.64; N 1.23 -2.98 -1.42"}, "cell 4": {"from_its_crystal_eV": 2.0, "film's_bonds_changed": {"broken": {"N–H": 1}}, "neighbours_Å": "H 1.73, N 2.12", "guest's_Bader_charge_e": 0.89, "cell's_moment_μB": 1.0, "guest's_Hirshfeld_moment_μB": 0.77, "highest_filled_level": {"over_the_film's_valence_edge_eV": 0.74, "share_on_the_guest": 0.57}, "lowest_empty_level": {"over_the_film's_valence_edge_eV": 2.37, "share_on_the_guest": 0.59}, "atoms_within_3.6_Å_of_the_guest_xyz": "H -0.69 0.84 1.34; N -1.03 -1.80 0.47; H -1.05 -1.52 2.46; Si -2.76 -1.45 0.66; N -3.13 -0.29 -0.59; H 0.78 -2.05 -2.35; H -2.80 -0.44 -1.53; H 1.62 -0.54 2.76; Si -0.01 -3.24 0.36; N 0.74 -1.38 -3.11; H 3.37 -0.61 0.68; N 1.10 -1.36 3.04"}}}, "+1": {"mean_from_its_crystal_eV": {"r²SCAN": 2.53, "r²SCAN+rVV10": 2.27, "PBEsol": 2.26}, "mean_from_the_free_atom_eV": {"r²SCAN": -0.01, "r²SCAN+rVV10": -0.52, "PBEsol": -0.84, "HSE06": -0.02, "DD-PBE0": -0.05}, "r²SCAN_lowest_sites": {"cell 1": {"from_its_crystal_eV": 2.49, "charge_correction_in_that_eV": 0.21, "film's_bonds_changed": {"broken": {"Si–H": 1}}, "neighbours_Å": "H 1.72, N 2.45, N 2.56, Si 2.64", "guest's_Bader_charge_e": 0.89, "cell's_moment_μB": 0, "lowest_empty_level": {"over_the_film's_valence_edge_eV": 3.23, "share_on_the_guest": 0.35}, "atoms_within_3.6_Å_of_the_guest_xyz": "H 0.20 0.22 1.70; N -1.91 1.54 -0.04; N 1.63 -1.96 0.26; Si -2.08 -1.58 0.42; H 0.88 -2.47 0.73; H -2.02 1.73 0.95; N -0.64 1.96 -2.29; N 0.43 -2.20 -2.32; Si -1.22 2.86 -0.96; H 0.97 3.13 -0.13; Si -3.31 0.71 -0.71; N -2.72 0.08 -2.16; N 0.03 3.50 -0.01; H 0.00 2.05 2.85; H -0.57 -0.80 3.37; Si 1.83 -2.68 -1.34; H 2.03 1.12 -2.66; N -2.19 -2.66 -0.89; H 3.13 1.18 1.22"}, "cell 2": {"from_its_crystal_eV": 2.9, "charge_correction_in_that_eV": 0.22, "film's_bonds_changed": {"broken": {"Si–H": 1}}, "neighbours_Å": "H 1.70, N 2.20, Si 2.54", "guest's_Bader_charge_e": 0.8, "cell's_moment_μB": 0, "lowest_empty_level": {"over_the_film's_valence_edge_eV": 2.91, "share_on_the_guest": 0.41}, "atoms_within_3.6_Å_of_the_guest_xyz": "H -0.68 -0.08 1.56; N -1.78 1.22 -0.44; H 0.18 -1.72 -1.60; H -2.36 0.78 0.29; Si 1.09 2.24 0.51; H 1.06 -2.71 1.03; H -0.58 0.83 2.96; N 1.07 -2.24 1.94; N -0.15 -1.99 -2.51; N 1.29 2.02 2.19; Si -1.62 2.92 0.16; N 2.98 -0.02 1.55; H 3.33 0.14 0.62; Si -2.72 0.80 -1.93; N 0.01 3.43 -0.08"}, "cell 3": {"from_its_crystal_eV": 3.06, "charge_correction_in_that_eV": 0.22, "film's_bonds_changed": {"broken": {"N–H": 1}}, "neighbours_Å": "H 1.71, N 1.99, N 2.41", "guest's_Bader_charge_e": 1.48, "cell's_moment_μB": 0, "lowest_empty_level": {"over_the_film's_valence_edge_eV": 2.57, "share_on_the_guest": 0.33}, "atoms_within_3.6_Å_of_the_guest_xyz": "H 0.19 -0.18 1.68; N -1.84 -0.74 -0.10; N -0.50 2.29 0.56; H 1.96 1.26 -0.70; H 0.41 -2.13 -1.34; H -0.37 2.21 1.57; H 2.10 -1.78 0.80; H -0.54 0.05 -2.82; N 2.21 2.08 -0.14; N -1.52 0.31 -2.65; Si -2.43 -0.85 -1.72; Si 0.92 3.28 -0.14; H -0.49 0.10 3.44; Si -3.04 -1.36 1.00; Si -2.33 2.57 0.31"}, "cell 4": {"from_its_crystal_eV": 1.68, "charge_correction_in_that_eV": 0.21, "film's_bonds_changed": {"broken": {"N–H": 1}}, "neighbours_Å": "H 1.73, N 2.10, N 2.12", "guest's_Bader_charge_e": 1.51, "cell's_moment_μB": 0, "lowest_empty_level": {"over_the_film's_valence_edge_eV": 3.23, "share_on_the_guest": 0.36}, "atoms_within_3.6_Å_of_the_guest_xyz": "H -1.03 -0.80 -1.14; N 1.63 -0.66 -1.15; N 0.26 -1.73 1.21; Si 0.24 -1.16 2.85; Si 3.04 -0.76 -0.09; Si 1.22 -2.90 0.25; N 2.95 0.50 1.05; H -0.02 2.28 -2.27; N -2.96 1.30 -0.48; H -1.60 0.81 -2.76; N 0.33 2.93 -1.57; Si 1.52 -1.83 -2.41; H -3.40 0.44 -0.16; N -1.35 -0.45 3.17; H -2.03 -2.50 -1.34; N 1.42 0.12 3.21"}}}, "+2": {"mean_from_its_crystal_eV": {"r²SCAN": 4.02, "r²SCAN+rVV10": 3.7, "PBEsol": 3.66}, "mean_from_the_free_atom_eV": {"r²SCAN": 1.47, "r²SCAN+rVV10": 0.91, "PBEsol": 0.56, "HSE06": 1.23, "DD-PBE0": 1.15}, "r²SCAN_lowest_sites": {"cell 1": {"from_its_crystal_eV": 4.71, "charge_correction_in_that_eV": 0.8, "film's_bonds_changed": {"broken": {"Si–N": 1}, "made": {"Si–N": 1}}, "neighbours_Å": "N 2.01, H 2.20, N 2.38", "guest's_Bader_charge_e": 1.17, "cell's_moment_μB": 1.0, "guest's_Hirshfeld_moment_μB": 0.68, "highest_filled_level": {"over_the_film's_valence_edge_eV": -0.16, "share_on_the_guest": 0.52}, "lowest_empty_level": {"over_the_film's_valence_edge_eV": 1.33, "share_on_the_guest": 0.56}, "atoms_within_3.6_Å_of_the_guest_xyz": "N -1.29 1.34 -0.76; H 0.83 1.80 0.96; N -0.72 -1.81 -1.36; H -0.71 -1.38 -2.29; H 2.42 -1.80 0.07; H 0.07 -0.10 3.10; N -3.02 -0.79 -0.03; N 2.26 -1.95 -0.92; Si -2.93 0.80 -0.72; Si 0.80 -2.79 -1.27; Si 1.80 1.89 2.09; Si -1.05 2.45 -2.05; N 0.70 -0.89 3.20; H -3.12 -0.94 0.97; Si -2.48 -2.19 -0.96; N 2.76 0.47 2.23"}, "cell 2": {"from_its_crystal_eV": 4.05, "charge_correction_in_that_eV": 0.66, "film's_bonds_changed": {"broken": {"Si–N": 1}, "made": {"Si–N": 1}}, "neighbours_Å": "N 2.08, N 2.51, N 2.69", "guest's_Bader_charge_e": 1.2, "cell's_moment_μB": 1.0, "guest's_Hirshfeld_moment_μB": 0.59, "highest_filled_level": {"over_the_film's_valence_edge_eV": 0.53, "share_on_the_guest": 0.45}, "lowest_empty_level": {"over_the_film's_valence_edge_eV": 1.87, "share_on_the_guest": 0.48}, "atoms_within_3.6_Å_of_the_guest_xyz": "N 0.71 1.95 -0.13; H 0.89 0.49 -2.21; N -2.16 1.28 -0.01; N -2.33 -1.27 -0.43; N 2.52 0.40 1.26; N -0.82 -2.31 1.52; Si 1.83 2.02 1.17; Si -2.94 -0.11 0.72; N 2.23 -1.76 -1.40; H 3.18 0.37 0.46; N -2.30 -0.14 2.34; Si -0.24 3.27 -0.65; Si -2.41 1.56 -1.75; H 2.77 -0.94 -1.66; N 1.57 0.59 -2.97; N -2.17 0.14 -2.65; N 2.12 -2.36 1.47; Si -2.21 -2.74 0.49; Si -1.43 -1.49 2.92"}, "cell 3": {"from_its_crystal_eV": 3.99, "charge_correction_in_that_eV": 0.75, "film's_bonds_changed": {"broken": {"Si–N": 2}, "made": {"Si–N": 2}}, "neighbours_Å": "N 2.10, N 2.35, N 2.50", "guest's_Bader_charge_e": 1.19, "cell's_moment_μB": 1.0, "guest's_Hirshfeld_moment_μB": 0.57, "highest_filled_level": {"over_the_film's_valence_edge_eV": 0.44, "share_on_the_guest": 0.47}, "lowest_empty_level": {"over_the_film's_valence_edge_eV": 1.74, "share_on_the_guest": 0.49}, "atoms_within_3.6_Å_of_the_guest_xyz": "N 1.71 -0.62 1.05; N 1.39 -1.15 -1.50; N -0.66 -1.09 2.15; H 0.05 0.71 -2.44; H -1.94 0.39 -1.82; H 0.88 -2.01 -1.67; Si 2.58 -1.28 -0.23; Si 1.10 -1.36 2.43; N -1.72 2.53 -0.33; Si -1.48 -2.37 1.31; Si 1.22 -0.05 -2.84; N -2.64 0.71 1.55; N -2.65 -1.74 0.09; H 2.50 0.71 2.09; Si -1.67 0.16 2.92; Si -2.12 1.87 -1.91; Si -0.33 3.41 0.08; N 0.21 3.06 1.68; N 0.83 3.28 -1.20"}, "cell 4": {"from_its_crystal_eV": 3.31, "charge_correction_in_that_eV": 0.94, "film's_bonds_changed": "none", "neighbours_Å": "N 2.07, N 2.36", "guest's_Bader_charge_e": 1.18, "cell's_moment_μB": 1.0, "guest's_Hirshfeld_moment_μB": 0.71, "highest_filled_level": {"over_the_film's_valence_edge_eV": -0.66, "share_on_the_guest": 0.52}, "lowest_empty_level": {"over_the_film's_valence_edge_eV": 0.88, "share_on_the_guest": 0.6}, "atoms_within_3.6_Å_of_the_guest_xyz": "N 1.59 -0.86 -1.00; N 0.13 -1.93 1.35; H -0.83 -2.29 1.34; N 0.30 2.68 -1.40; H -0.06 2.17 -2.22; H -1.62 0.65 -2.61; Si 3.01 -0.92 0.07; N 2.93 0.34 1.20; N -2.98 1.12 -0.34; Si 1.22 -3.11 0.35; Si 0.24 -1.31 3.09; Si 1.51 -2.01 -2.28; H -3.43 0.27 -0.01"}}}, "+3": {"mean_from_its_crystal_eV": {"r²SCAN": 5.79, "r²SCAN+rVV10": 5.42, "PBEsol": 5.07}, "mean_from_the_free_atom_eV": {"r²SCAN": 3.25, "r²SCAN+rVV10": 2.63, "PBEsol": 1.97, "HSE06": 2.79, "DD-PBE0": 2.72}, "r²SCAN_lowest_sites": {"cell 1": {"from_its_crystal_eV": 6.46, "charge_correction_in_that_eV": 1.84, "film's_bonds_changed": {"broken": {"Si–N": 1, "N–H": 1}, "made": {"Si–N": 2, "N–H": 1}}, "neighbours_Å": "N 2.09, N 2.13, N 2.40, N 2.58", "guest's_Bader_charge_e": 1.71, "cell's_moment_μB": 0, "lowest_empty_level": {"over_the_film's_valence_edge_eV": 1.53, "share_on_the_guest": 0.43}, "atoms_within_3.6_Å_of_the_guest_xyz": "N -1.55 1.37 0.28; N 1.31 1.36 -0.98; N -1.66 -0.34 -1.70; N 1.17 -1.57 -1.67; H 2.08 -1.49 0.80; N -0.38 -2.81 0.28; Si -2.78 0.57 -0.58; Si 0.43 2.74 -1.34; Si 0.27 -3.02 -1.34; Si -1.32 0.90 -2.97; Si 2.85 0.93 -1.64; N 2.43 -2.38 0.42; H 0.17 2.55 2.33; Si -2.09 2.24 1.67; N -0.95 2.43 -2.32; Si 2.90 -1.66 -1.31"}, "cell 2": {"from_its_crystal_eV": 5.79, "charge_correction_in_that_eV": 1.85, "film's_bonds_changed": {"broken": {"Si–N": 1}, "made": {"Si–N": 1}}, "neighbours_Å": "N 2.07, N 2.29, N 2.51", "guest's_Bader_charge_e": 1.72, "cell's_moment_μB": 0, "lowest_empty_level": {"over_the_film's_valence_edge_eV": 0.94, "share_on_the_guest": 0.5}, "atoms_within_3.6_Å_of_the_guest_xyz": "N 0.09 2.06 0.06; N 1.81 0.54 1.30; N 1.62 -1.48 -1.22; H 2.58 0.65 0.61; H -0.21 1.20 -2.46; Si 1.20 2.28 1.34; H 2.31 -0.81 -1.56; N -1.36 -2.04 1.62; N 0.73 0.90 -2.75; N -2.90 -1.02 -0.32; N 1.54 -2.16 1.60; N -2.79 1.57 0.11; Si 2.42 -2.43 0.11; Si 2.29 -0.82 2.47; Si -3.46 0.17 0.81; Si -0.85 3.43 -0.50; Si 0.83 -2.40 -2.55"}, "cell 3": {"from_its_crystal_eV": 5.45, "charge_correction_in_that_eV": 1.89, "film's_bonds_changed": {"broken": {"Si–N": 1}, "made": {"Si–N": 2}}, "neighbours_Å": "N 2.08, N 2.33, N 2.36, N 2.65", "guest's_Bader_charge_e": 1.71, "cell's_moment_μB": 0, "lowest_empty_level": {"over_the_film's_valence_edge_eV": 1.42, "share_on_the_guest": 0.45}}, "cell 4": {"from_its_crystal_eV": 5.48, "charge_correction_in_that_eV": 1.9, "film's_bonds_changed": {"broken": {"Si–N": 2}, "made": {"Si–N": 2}}, "neighbours_Å": "N 2.00, N 2.08, N 2.37", "guest's_Bader_charge_e": 1.72, "cell's_moment_μB": 0, "lowest_empty_level": {"over_the_film's_valence_edge_eV": 1.48, "share_on_the_guest": 0.46}, "atoms_within_3.6_Å_of_the_guest_xyz": "N -0.57 0.08 -1.92; N 1.67 -1.18 -0.38; N 0.56 2.28 -0.26; H -1.56 0.19 -2.06; H 0.87 2.38 0.72; N -2.89 0.71 0.38; N 0.23 -2.42 2.21; Si 0.41 -0.37 -3.24; Si 1.66 -2.45 -1.57; Si 3.00 -1.26 0.81; Si -0.99 3.23 -0.01; H -3.40 -0.12 0.67; N -1.32 2.78 1.68; H -0.76 -2.67 2.16; N 2.93 -0.01 1.97"}}}}, "charges_with_no_value": {"+4": "In r²SCAN a hole lies in the film, or in a new bond between its anions, in most or all of the cells."}, "doubts": ["Some of these results are doubtful; see the notes after them."], "notes_on_the_results": {"doubts": ["No lower charge than the stablest was tried.", "At charge −1 in cell 4, the guest binds to or undoes a flaw of the cell's own (N with 2 bonds, N with 4 bonds), which may hold some of the charge, and may be rarer in a real film.", "At charge +1 in cell 4, the guest binds to or undoes a flaw of the cell's own (N with 2 bonds), which may hold some of the charge, and may be rarer in a real film.", "At charge +2 in cell 4, the guest binds to or undoes a flaw of the cell's own (N with 2 bonds), which may hold some of the charge, and may be rarer in a real film.", "At charge +3 in cell 4, the guest binds to or undoes a flaw of the cell's own (N with 2 bonds), which may hold some of the charge, and may be rarer in a real film."]}, "run_times": ["the guest's starting places, by geometry alone, 4 runs: 14 to 26 s each on 4 vCPUs (AMD EPYC, Intel Xeon).", "relaxations with a learned potential, and not DFT, 48 runs (133 atoms): 5 to 36 s each on one shared H100.", "relaxations at each charge, in r²SCAN at the searches' cutoff, in our DFT code, 4 runs (133 atoms): 2,511 to 5,475 s each on 8 vCPUs (AMD EPYC, Intel Xeon).", "single points in r²SCAN, then r²SCAN+rVV10, then PBEsol, with the search for lower states, in our DFT code, 24 runs (132 to 133 atoms): 40 to 561 s each on 8 vCPUs (AMD EPYC, AMD EPYC 9755, Intel Xeon).", "single points in HSE06, then DD-PBE0, with the search for lower states, in our DFT code, 4 runs (132 atoms): 13 to 18 s each on one H200.", "relaxations of the film with the guest taken out, in r²SCAN at the searches' cutoff, in our DFT code, 4 runs (132 atoms): 390 to 1,586 s each on 4 vCPUs (Intel Xeon).", "single points in r²SCAN, with the search for lower states, in our DFT code, 4 runs (132 atoms): 103 to 283 s each on 8 vCPUs (AMD EPYC, AMD EPYC 9755).", "single points in HSE06, then DD-PBE0, with the search for lower states, in our DFT code, 10 runs (133 atoms): 173 to 947 s each on 16 vCPUs (AMD EPYC, Intel Xeon, Intel Xeon 6975P-C).", "relaxations at each charge, in r²SCAN at the searches' cutoff, in our DFT code, 7 runs (133 atoms): 69 to 700 s each on 4 vCPUs (AMD EPYC 9755, Intel Xeon).", "single points in HSE06, then DD-PBE0, with the search for lower states, in our DFT code, 10 runs (133 atoms): 14 to 40 s each on one H100.", "the free atom in r²SCAN, in our DFT code (1 atoms): 38 s on 8 vCPUs (AMD EPYC).", "the free atom in r²SCAN+rVV10, in our DFT code (1 atoms): 64 s on 8 vCPUs (AMD EPYC).", "the free atom in PBEsol, in our DFT code (1 atoms): 25 s on 8 vCPUs (AMD EPYC).", "the free atom in HSE06, in our DFT code (1 atoms): 30 s on 8 vCPUs (AMD EPYC).", "the free atom in DD-PBE0, in our DFT code (1 atoms): 41 s on 8 vCPUs (AMD EPYC).", "the guest's own crystal, relaxed in r²SCAN, in our DFT code (2 atoms): 23 s on 8 vCPUs (AMD EPYC).", "the guest's own crystal, relaxed in r²SCAN+rVV10, in our DFT code (2 atoms): 21 s on 8 vCPUs (AMD EPYC).", "the guest's own crystal, relaxed in PBEsol, in our DFT code (2 atoms): 15 s on 8 vCPUs (AMD EPYC)."]}